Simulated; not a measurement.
{"formula": "ZnVSiO5", "space_group": "P-1", "property": "magnetic ordering temperature, exchange couplings and magnons", "method": {"name": "r²SCAN+U (U = 1 eV on V) fit to collinear orders' energies, with a classical Monte Carlo", "program": "The DFT code and UppASD 6.0.2", "known_error": "On oxides and fluorides with a U it was mostly too low, and came within a quarter of the measured ordering temperature for 7 of 9 in our first test but only 1 of 11 in a second, where it gave 0.1 to 2 times the measured one, and it was far too high for a ferromagnetic iodide."}, "notes": ["These values belong to the calculated collinear order, which may well not be the real one, and another order would have others.", "The couplings are from the energies of collinear orders, with the relaxed crystal held. 27 runs were made, in cells of up to 32 atoms. The k-meshes have 30 to 60 points.", "The Curie–Weiss temperature is much rougher than an ordering temperature, and can have the wrong sign where couplings compete.", "A coupling's neighbours are the number of such pairs that an atom of its first site has, on average.", "With the same couplings, quantum spins S would have mean-field and Curie–Weiss temperatures (S + 1)/S times as large as these classical ones.", "With a U the couplings and magnons may still be too strong. Classical spins order too low, which can hide that in the temperature.", "An element's sites are numbered as they come in the structure.", "The remaining notes are on the crystal's structure and ground state.", "r²SCAN+U can choose the wrong magnetic order, or give one to a crystal that really has none.", "A U can give moments to a compound with one d electron that really has none, as it does the metal SrVO₃, and VO₂, whose ions really pair."], "caution": "Some of these results are doubtful; see the notes after them.", "structure": {"cell": {"a": 5.139, "b": 5.46, "c": 7.087, "alpha": 106.6, "beta": 107.04, "gamma": 101.23}, "sites": [["Zn", "2i", 0.274, 0.6627, 0.2733], ["V", "1a", 0, 0, 0], ["V", "1b", 0, 0, 0.5], ["Si", "2i", 0.3154, 0.6461, 0.7571], ["O", "2i", 0.0818, 0.6514, 0.8727], ["O", "2i", 0.1026, 0.955, 0.2715], ["O", "2i", 0.2389, 0.7682, 0.5719], ["O", "2i", 0.3379, 0.3415, 0.6667], ["O", "2i", 0.3653, 0.1888, 0.0675]], "relaxed_in": "r²SCAN+U (U = 1 eV on V)", "starting_structure": "a calculated one from the Alexandria database"}, "values": {"curie_temperature_K": 22, "mean_field_temperature_K": 57, "curie_weiss_temperature_K": 57, "model_keeps_the_order": true, "magnon_bandwidth_meV": 58, "spin_wave_stiffness_meV_Å2": 30, "exchange_stiffness_pJ_per_m": 0.14, "mean_spins_with_what_they_induce_μB": {"V1": 1.0, "V2": 1.0}, "chief_couplings": [{"pair": "V1–V2", "distance_Å": 3.54, "neighbours": 2, "J_meV": 6.55}, {"pair": "V1–V2", "distance_Å": 5.32, "neighbours": 2, "J_meV": 0.61}, {"pair": "V1–V2", "distance_Å": 5.6, "neighbours": 2, "J_meV": 0.02}, {"pair": "V1–V2", "distance_Å": 6.01, "neighbours": 2, "J_meV": 0.06}, {"pair": "V1–V1", "distance_Å": 5.14, "neighbours": 2, "J_meV": 0.06}, {"pair": "V1–V1", "distance_Å": 5.46, "neighbours": 2, "J_meV": 0.15}, {"pair": "V1–V1", "distance_Å": 7.09, "neighbours": 2, "J_meV": -0.31}, {"pair": "V2–V2", "distance_Å": 5.14, "neighbours": 2, "J_meV": 0.36}, {"pair": "V2–V2", "distance_Å": 5.46, "neighbours": 2, "J_meV": -0.16}, {"pair": "V2–V2", "distance_Å": 7.09, "neighbours": 2, "J_meV": -0.05}, {"pair": "V2–V2", "distance_Å": 7.44, "neighbours": 2, "J_meV": 0.13}]}, "ground_state": {"method": "r²SCAN+U", "program": "dft", "energy_above_hull_meV_per_atom": 46, "magnetic_order": "ferromagnetic", "kind_of_order_is_decided_in_this_method": false}, "notes_on_the_results": {"notes": ["They are fitted to E = −Σ J e·e over pairs of unit vectors, so a positive J favours parallel spins. There are 16 couplings, out to 7.4 Å, which take in those of longer bonds. Of the couplings, 5 are too small to tell from none, and taken as none. The fit has no separate term for 2 bonds within that reach, the shortest at 7.05 Å, so their couplings are either missing or taken in by others. The fit misses the energies by 0.02 meV per spin, where those energies span 14 meV per spin.", "All of one atom's couplings add up to: V1 +14.3, V2 +15.0 meV.", "In the model this order is stable against every small turn, so no spiral, canting or other order lies lower.", "In one direction its order has next to no stiffness, since its layers or chains are hardly coupled or since couplings cancel, and a lone layer or chain of such spins never quite orders. So the Monte Carlo's figure is only an estimate: the temperature at which the order spreads across the finite sample that was simulated, or across one of its layers. Whether and where the real crystal orders would depend on its anisotropy and on quantum fluctuations, which are left out.", "The magnons are from linear spin-wave theory without anisotropy. Their stiffness is the geometric mean of three principal values that run from 3.9 to 160 meV Å².", "The remaining notes are on the crystal's structure and ground state.", "The magnetic order is undecided, since the lowest states are too close to rank with confidence.", "The gap depends on the order: in r²SCAN+U and on the same k-points, another state, with opposed spins and no net moment, has a gap that is 0.11 eV wider."]}, "run_times": {"this_property": ["r²SCAN+U single point, 27 runs (spin-polarised): from 10 s (16 atoms, 60 k-points) to 21 s (32 atoms, 32 k-points) on 16 vCPUs (AMD EPYC), summing to 7.3 min.", "UppASD, classical Heisenberg Monte Carlo temperature scan with the model's ground state and spin waves (2 spins and 15 couplings per cell, supercells of some thousands of spins): 22 s on 16 vCPUs (AMD EPYC).", "Together these used 2.0 vCPU-hours."]}}